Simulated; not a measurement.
{"formula": "Ta2Co3Si", "space_group": "P6_3/mmc", "property": "Bader charges", "method": {"name": "r²SCAN, with Bader's analysis of the density", "program": "our DFT code", "known_error": "In our tests on over 100 crystals, our DFT code's and VASP's mean charges of an element differed by 0.01 e in the median, and by about 0.3 e at most, in perchlorates, where our DFT code's match a calculation with all the electrons."}, "notes": ["A Bader charge is not an oxidation state: in a salt it's usually smaller, and in an alloy it also counts how the atoms share the space.", "Our own script averages the atoms' charges, and gives any maximum of the density on a bond between two like atoms of a non-metal or metalloid to those atoms.", "Electrons between the atoms, as in an electride, count as an atom's unless the density has a maximum there.", "The values leave out spin–orbit coupling.", "The remaining notes are on the crystal's structure and ground state.", "r²SCAN puts the magnetic metals Cr, Fe and Co too low in energy beside many of their compounds, so one that has been made can seem unstable, most of all where that element is among its competing phases."], "caution": "The crystal's structure or ground state is in some doubt; see the notes after the results.", "structure": {"cell": {"a": 4.806, "c": 7.494}, "sites": [["Ta", "4f", "1/3", "2/3", 0.0599], ["Co", "6h", 0.8308, 0.6616, 0.25], ["Si", "2a", 0, 0, 0]], "relaxed_in": "r²SCAN", "starting_structure": "a calculated one from the Materials Project"}, "values": {"mean_charges_e": {"Ta": 1.11, "Co": -0.67, "Si": -0.23}, "mean_basin_volumes_Å3": {"Ta": 13.5, "Co": 11.9, "Si": 12.3}}, "ground_state": {"method": "r²SCAN", "program": "our DFT code", "energy_above_hull_meV_per_atom": 14, "magnetic_order": "ferromagnetic", "kind_of_order_is_decided_in_this_method": false}, "notes_on_the_results": {"notes": ["The remaining notes are on the crystal's structure and ground state.", "The magnetic order is undecided, since the lowest states are too close to rank with confidence. DFT often gives a metal weak moments that the real one lacks, so this one's may not be real."]}, "run_times": {"this_property": ["Our DFT code, r²SCAN single point with Bader charges (12 atoms, 700 k-points, spin-polarised): 47 s on 16 vCPUs (AMD EPYC)."]}}